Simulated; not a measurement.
{"step": "SiH3N(C(CH3)(NCH3))(CH3)* → Me-amd* + SiH3*", "abbreviations": {"Me-amd": "N,N'-dimethylacetamidinate, C4H9N2"}, "face": "Co(0001)", "about": "Part of a network of reactions for the thermal atomic layer deposition of Co on itself. The slab was cut from the crystal at rev-vdW-DF2's lattice (a = 2.478, c = 4.003 Å), and is 6.0 Å thick, with its lowest 50% of atoms held. It's a magnet in rev-vdW-DF2, with up to 1.7 μB on an atom, and the learned potentials that proposed its structures take no spin. In rev-vdW-DF2's tests of this slab with Cl, CO and an adatom, a finer k-mesh than the energies' moved an energy of adsorption by up to 0.02 eV (1.2%), a wider cell (where the site was the same) by 0.01 eV (0.7%), and more held layers by 0.02 eV (0.9%), where the percentages are of those energies' mean size. r²SCAN+rVV10 makes the clean slab a stronger magnet than rev-vdW-DF2 does (1.80 μB an atom against 1.67), and can stand apart on it: counted from CH₄ and H₂, it puts a C atom 0.67 eV higher, against at most 0.13 on the pure metals without spin.", "method": "Plane-wave PAW DFT in our DFT code. rev-vdW-DF2 made the structures and vibrations, from starts that learned potentials proposed, and r²SCAN+rVV10, optB88-vdW and RPBE are single points on those structures. optB88-vdW is close kin to rev-vdW-DF2, so their agreement shows little, and RPBE has no dispersion, so it binds large fragments too weakly. A star marks what is adsorbed. Each fragment is alone in its cell on a clean face, where a film that grows is crowded and rough. Energies are electronic, with no zero-point energy unless they say so. The slab is Co64, with its lowest 32 atoms held, in a cell of 0.85 nm² by 27.5 Å, with a dipole correction. Its k-mesh is 2×2 shifted for structures and 3×3 shifted for energies, which are extrapolated from a Gaussian smearing of 0.2 eV. Each energy had a search for lower electronic states. rev-vdW-DF2's also tested for a magnet, and the other methods have spin only where it found one. Wavenumbers are with the slab held still, so by the reduced mass the stretch of a bond to one of its atoms is too low, by up to about half where that atom is much the lighter. Reactants and products are each at their lowest found, and apart, from runs that aren't among those timed here. For a metal complex that any cycle doses, a whole silane, H2, O2, O3 and N2O, that is only among the forms in which it lands from the gas. Free molecules and solids were relaxed in rev-vdW-DF2 too, in cells and meshes of their own, and each method has one cutoff for them and the slab. Atoms count as bonded within 1.22 times the sum of their covalent radii plus 0.1 Å, and hollows of different stacking aren't told apart.", "search": "The learned potential PET-MAD began 18 scans and 40 guesses with the bonds half made, and refined the lowest. Another learned potential climbed from 32 copies of the lowest tops. DFT tried 2 of the lowest paths, and a lower one may exist. Moves between sites and conformers are taken to be faster than the step. One calculator jumped between all these structures, which is the likely cause of any warning on its trajectory's energy.", "known_errors": ["Against 15 barriers of small molecules on Ru, Rh, Ir and NiAl, derived from measurements (three are those of functionals that match molecular beams, one of them RPBE), the mean absolute error was 0.41 eV (46% of the mean size) in rev-vdW-DF2, 0.50 (55%) in r²SCAN+rVV10, 0.35 (39%) in optB88-vdW and 0.16 (18%) in RPBE. On average rev-vdW-DF2 put the 7 from the gas 0.56 eV (77%) too low, the 5 splittings on the surface 0.29 eV (31%) too low and the 3 recombinations 0.28 eV (22%) too high. In rev-vdW-DF2, 29 differences between them of over 0.2 eV (0.87 on average) were 58% off, and 86% had the right sign. So rev-vdW-DF2 missed our pass mark (0.2 eV and 25%, with differences under 50% off and 85% right in sign). RPBE met it. Trends between faces are barely tested. No measured case had a halogen, a precursor or a large ligand, or was on Mo or a silicide.", "A random 162 steps were searched again on PET-MAD alone, about three times as hard and from another seed. In rev-vdW-DF2 its top was over 0.1 eV lower (about 14% of a typical barrier) in 24, and that much higher in 11. Only 10 of the lower ones were converged saddles that lead to the products, and those were at most 0.5 eV lower.", "As a test of the program alone, VASP made r²SCAN+rVV10 single points on the same structures for 1099 steps of smaller fragments without spin. Its barriers differed from our DFT code's by a mean 0.004 eV (0.6% of their mean size), and by at most 0.03."], "outcome": "On the lowest proposed path DFT couldn't converge this step's saddle, so the barrier is only an estimate, which may be too high or too low. The top is no stationary point: DFT relaxed it with its reacting coordinates held where PET-MAD's path was highest, and with springs on any other bond within the adsorbate that was about to part. Its distances from the slab were held too, as a first relaxation slid away from that point or was otherwise unsound. ", "in_rev-vdW-DF2": {"apart": {"Me-amd*": "N to 2 Co; N to 1 Co", "SiH3*": "Si to 3 Co; H to 1 Co (×2)"}, "at_the_top": {"bonds_to_the_slab_Å": "none, and the nearest contact is 2.14 Å", "own_bonds_Å": {"C1–N5": 1.45, "N5–C6": 1.29, "C6–C7": 1.5, "C6–N11": 1.38, "N11–C12": 1.44, "N11–Si16": 1.79, "Si16–H17": 1.49, "Si16–H18": 1.49, "Si16–H19": 1.5}, "bader_charge_e": 0.01, "bader_charges_e": {"C1": 0.36, "N5": -1.16, "C6": 1.04, "C7": -0.01, "N11": -1.43, "C12": 0.36, "Si16": 2.75}, "work_function_eV": {"clean": 5.21, "with_it": 5.23}, "moment_of_the_cell_μB": {"clean": 106.89, "with_it": 106.8}, "largest_move_of_a_slab_atom_Å": 0.03, "structure_Å": "C1 0.00 0.00 5.94; H2 0.76 -0.78 5.77; H3 -0.92 -0.30 5.41; H4 -0.23 0.01 7.01; N5 0.46 1.31 5.54; C6 0.80 1.61 4.34; C7 0.79 0.70 3.14; H8 0.58 -0.34 3.42; H9 0.01 1.03 2.43; H10 1.75 0.73 2.61; N11 1.19 2.93 4.20; C12 1.68 3.47 2.97; H13 1.93 4.53 3.10; H14 2.57 2.94 2.58; H15 0.89 3.43 2.15; Si16 1.07 3.75 5.78; H17 -0.32 3.87 6.30; H18 2.02 3.25 6.80; H19 1.52 5.13 5.39"}}, "notes": ["SiH3N(C(CH3)(NCH3))(CH3)* has no energy, as it relaxed to [CH3][N]1[SiH]2[N]([CH3])[C]12[CH3]* + 2 H*."], "doubts": ["Some of these results are doubtful; see the notes after them."], "notes_on_the_results": {"doubts": ["On PET-MAD the molecule broke as it landed in 110 of 112 tries, so it probably also has a faster way to split than this one."]}, "run_times": ["a search for a fragment's poses with the learned potential PET-MAD (83 atoms): 3,374 s on 16 vCPUs (Intel Xeon).", "a search for a step's saddles with the learned potential PET-MAD (83 atoms): 1,870 s on 16 vCPUs (Intel Xeon).", "rev-vdW-DF2 search for a saddle and its ends in our DFT code, with the learned potential PET-MAD choosing the steps (83 atoms): 3,419 s on 16 vCPUs (AMD EPYC).", "rev-vdW-DF2 relaxation of a slab in our DFT code (64 atoms): 82 s on 16 vCPUs (Intel Xeon).", "rev-vdW-DF2 single point on a slab in our DFT code, with a search for lower electronic states, 3 runs (64 to 83 atoms): 202 to 368 s each on 16 vCPUs (AMD EPYC, Intel Xeon).", "r²SCAN+rVV10 single point on a slab in our DFT code, with a search for lower electronic states, 2 runs (64 to 83 atoms): 370 to 388 s each on 16 vCPUs (AMD EPYC, Intel Xeon).", "optB88-vdW single point on a slab in our DFT code, with a search for lower electronic states, 2 runs (64 to 83 atoms): 180 to 232 s each on 16 vCPUs (AMD EPYC).", "RPBE single point on a slab in our DFT code, with a search for lower electronic states, 2 runs (64 to 83 atoms): 234 to 527 s each on 16 vCPUs (AMD EPYC, Intel Xeon).", "searches for saddles and their ends with a learned potential, and not DFT (83 atoms): 18 s on one shared H100.", "rev-vdW-DF2 relaxation of a held top in our DFT code, with the learned potential PET-MAD choosing the steps (83 atoms): 108 s on 16 vCPUs (AMD EPYC).", "rev-vdW-DF2 force constants of an adsorbate by finite differences in our DFT code, 4 runs (83 atoms): 641 to 3,291 s each on 16 vCPUs (AMD EPYC, Intel Xeon)."]}